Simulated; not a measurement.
{"step": "Ru(C6H6)(chd)* → Ru(cyclo[CCHCHCHCHCH])(chd)* + H*", "abbreviations": {"chd": "1,3-cyclohexadiene, C6H8", "C6H6": "benzene, C6H6"}, "face": "RuAl(100)", "about": "Part of a network of reactions for the thermal atomic layer deposition of RuAl on itself. The slab was cut from the crystal at rev-vdW-DF2's lattice (a = 2.993 Å), and is 8.8 Å thick, with its lowest 57% of atoms held and Al outermost. In rev-vdW-DF2 it had the lowest surface energy of 8 endings of 5 low-index faces that aren't polar, each in its smallest cell, at chemical potentials midway between those of the film's equilibria with its two neighbouring solids. In rev-vdW-DF2's tests of this slab with Cl, CO and an adatom, a finer k-mesh than the energies' moved an energy of adsorption by up to 0.02 eV (0.9%), a wider cell (where the site was the same) by 0.02 eV (0.9%), and more held layers by 0.02 eV (1.2%), where the percentages are of those energies' mean size.", "method": "Plane-wave PAW DFT in our DFT code. rev-vdW-DF2 made the structures and vibrations, from starts that learned potentials proposed, and r²SCAN+rVV10, optB88-vdW and RPBE are single points on those structures. optB88-vdW is close kin to rev-vdW-DF2, so their agreement shows little, and RPBE has no dispersion, so it binds large fragments too weakly. A star marks what is adsorbed. Each fragment is alone in its cell on a clean face, where a film that grows is crowded and rough. Energies are electronic, with no zero-point energy unless they say so. The slab is Al72Ru54, with its lowest 72 atoms held, in a cell of 1.61 nm² by 27.5 Å, with a dipole correction. Its k-mesh is 2×2 shifted for structures and 3×3 for energies, which are extrapolated from a Gaussian smearing of 0.2 eV. Each energy had a search for lower electronic states. rev-vdW-DF2's also tested for a magnet, and the other methods have spin only where it found one. Wavenumbers are with the slab held still, so by the reduced mass the stretch of a bond to one of its atoms is too low, by up to about half where that atom is much the lighter. Reactants and products are each at their lowest found, and apart, from runs that aren't among those timed here. For a metal complex that any cycle doses, a whole silane, H2, O2, O3 and N2O, that is only among the forms in which it lands from the gas. Free molecules and solids were relaxed in rev-vdW-DF2 too, in cells and meshes of their own, and each method has one cutoff for them and the slab. Atoms count as bonded within 1.22 times the sum of their covalent radii plus 0.1 Å, and hollows of different stacking aren't told apart.", "search": "The learned potential PET-MAD began 18 scans and 40 guesses with the bonds half made, and refined the lowest, which it also tried at 24 other places. Another learned potential climbed from 32 copies of the lowest tops. DFT tried 3 of the lowest paths, and a lower one may exist. Moves between sites and conformers are taken to be faster than the step. One calculator jumped between all these structures, which is the likely cause of any warning on its trajectory's energy.", "known_errors": ["Against 15 barriers of small molecules on Ru, Rh, Ir and NiAl, derived from measurements (three are those of functionals that match molecular beams, one of them RPBE), the mean absolute error was 0.41 eV (46% of the mean size) in rev-vdW-DF2, 0.50 (55%) in r²SCAN+rVV10, 0.35 (39%) in optB88-vdW and 0.16 (18%) in RPBE. On average rev-vdW-DF2 put the 7 from the gas 0.56 eV (77%) too low, the 5 splittings on the surface 0.29 eV (31%) too low and the 3 recombinations 0.28 eV (22%) too high. In rev-vdW-DF2, 29 differences between them of over 0.2 eV (0.87 on average) were 58% off, and 86% had the right sign. So rev-vdW-DF2 missed our pass mark (0.2 eV and 25%, with differences under 50% off and 85% right in sign). RPBE met it. Trends between faces are barely tested. No measured case had a halogen, a precursor or a large ligand, or was on Mo or a silicide.", "In all 26 whole reactions that were checked against tabulated enthalpies (of metal halides, carbonyls and RuO₄), all four methods put the way from the gaseous precursor to the film too far uphill, by a mean 1.6 to 1.9 eV a molecule (47% to 57% of the mean size). Their spread doesn't show this error, and how it's shared among the steps is unknown.", "A random 162 steps were searched again on PET-MAD alone, about three times as hard and from another seed. In rev-vdW-DF2 its top was over 0.1 eV lower (about 14% of a typical barrier) in 24, and that much higher in 11. Only 10 of the lower ones were converged saddles that lead to the products, and those were at most 0.5 eV lower.", "As a test of the program alone, VASP made r²SCAN+rVV10 single points on the same structures for 1099 steps of smaller fragments without spin. Its barriers differed from our DFT code's by a mean 0.004 eV (0.6% of their mean size), and by at most 0.03."], "outcome": "The top is a saddle that was converged on DFT's forces, with a negative curvature along its mode. DFT relaxations from its two sides gave the structures before and after it. Those could stop at 0.05 eV/Å, so either may be a shelf and no true minimum.", "top_above_the_reactants_eV": {"rev-vdW-DF2": 0.66, "r²SCAN+rVV10": 0.87, "optB88-vdW": 0.67, "RPBE": 1.18, "range": "0.52 eV, 62% of their mean size (0.21 eV without RPBE)"}, "top_above_the_free_molecule_eV": {"rev-vdW-DF2": 0.03, "r²SCAN+rVV10": 0.19, "optB88-vdW": -0.08, "RPBE": 1.39, "range": "1.47 eV, 348% of their mean size (0.27 eV without RPBE)", "signs": "differ"}, "reaction_energy_eV": {"rev-vdW-DF2": -2.05, "r²SCAN+rVV10": -1.82, "optB88-vdW": -2.16, "RPBE": -1.28, "range": "0.88 eV, 48% of their mean size (0.34 eV without RPBE)", "signs": "agree"}, "rates": {"about": "By transition-state theory, at kT/h over the highest in free energy of the top and the two sides, with no tunnelling, diffusion or count of equivalent paths. Where two fragments meet, a constant is per site, and is to be multiplied by both coverages. The adsorbate's atoms vibrate harmonically on a rigid slab, with imaginary modes and those under 50 cm⁻¹ raised to that, which understates the entropy of what is loosely bound.", "°C": [200, 300, 400], "forward": {"rev-vdW-DF2_zero_point_change_to_the_top_eV": -0.2, "rev-vdW-DF2_prefactor_over_the_top_at_300_°C_per_s": "4.9e+11", "log10_rate_constant_per_s": {"rev-vdW-DF2": [6.7, 7.6, 8.3], "r²SCAN+rVV10": [4.5, 5.8, 6.7], "optB88-vdW": [6.6, 7.5, 8.2], "RPBE": [1.1, 3.0, 4.4], "range": [5.6, 4.6, 3.9], "range_without_RPBE": [2.2, 1.8, 1.6]}}, "backward": {"rev-vdW-DF2_zero_point_change_to_the_top_eV": -0.03, "rev-vdW-DF2_prefactor_over_the_top_at_300_°C_per_s": "3.0e+12", "log10_rate_constant_per_s": {"rev-vdW-DF2": [-16.0, -11.0, -7.5], "r²SCAN+rVV10": [-15.8, -10.9, -7.4], "optB88-vdW": [-17.4, -12.2, -8.5], "RPBE": [-13.4, -8.8, -5.7], "range": [4.0, 3.4, 2.8], "range_without_RPBE": [1.6, 1.3, 1.1]}}, "from_the_gas": {"about": "Of an ideal gas that is trapped at every collision, and then either leaves or takes this step, on 15 sites a nm².", "collisions_per_site_and_s_at_10_Pa": [5000.0, 4600.0, 4200.0], "log10_chance_per_collision": {"rev-vdW-DF2": [-4.4, -4.5, -4.6], "r²SCAN+rVV10": [-6.2, -6.0, -5.8], "optB88-vdW": [-3.3, -3.6, -3.8], "RPBE": [-19.0, -16.6, -14.8], "range": [15.7, 13.0, 11.0], "range_without_RPBE": [2.9, 2.4, 2.0]}}}, "in_rev-vdW-DF2": {"apart": {"Ru(C6H6)(chd)*": "no bond to the slab", "Ru(cyclo[CCHCHCHCHCH])(chd)*": "Ru to 4 Al and 1 Ru; C to 1 Al (×2)", "H*": "H to 1 Al"}, "along_the_path": {"before": {"eV_against_the_top_on_the_structures_mesh": -0.09, "parting_C24–H25_Å": 1.2, "bonded": "C to 1 Al (×2)"}, "top": {"eV_against_the_top_on_the_structures_mesh": 0.0, "parting_C24–H25_Å": 1.52, "bonded": "C to 1 Al (×2)"}, "after": {"eV_against_the_top_on_the_structures_mesh": -0.48, "parting_C24–H25_Å": 2.75, "bonded": "Ru to 1 Al; C to 1 Al (×2); H to 1 Al"}}, "at_the_top": {"bonds_to_the_slab_Å": {"C22–Al(s)": [2.03], "C24–Al(s)": [2.05]}, "own_bonds_Å": {"Ru1–C2": 2.18, "Ru1–C4": 2.16, "C2–C4": 1.44, "Ru1–C6": 2.17, "C4–C6": 1.43, "C6–C8": 1.52, "C8–C11": 1.54, "Ru1–C14": 2.23, "C2–C14": 1.42, "C11–C14": 1.52, "Ru1–C16": 2.21, "Ru1–C18": 2.2, "C16–C18": 1.43, "Ru1–C20": 2.3, "C18–C20": 1.42, "C20–C22": 1.51, "Ru1–C24": 2.35, "C22–C24": 1.54, "Ru1–H25": 1.73, "Ru1–C26": 2.18, "C16–C26": 1.44, "C24–C26": 1.44}, "bader_charge_e": -1.55, "bader_charges_e": {"Ru1": 0.58, "C2": -0.15, "C4": -0.14, "C6": -0.1, "C8": 0.06, "C11": 0.06, "C14": -0.09, "C16": -0.1, "C18": -0.09, "C20": -0.11, "C22": -0.55, "C24": -0.59, "C26": -0.11}, "work_function_eV": {"clean": 3.39, "with_it": 3.36}, "largest_move_of_a_slab_atom_Å": 0.22, "wavenumbers_cm-1": "731i 30 37 55 77 78 102 122 151 209 236 262 288 328 356 374 397 454 471 484 523 559 582 606 619 630 752 773 785 797 808 824 836 857 876 878 889 909 912 939 971 975 992 995 1009 1040 1042 1063 1103 1124 1126 1161 1162 1198 1219 1247 1295 1309 1315 1348 1383 1404 1406 1421 1438 1445 1453 1584 2758 2892 2907 2941 2962 3008 3013 3015 3022 3028 3029 3057 3095", "structure_Å": "Ru1 0.00 0.00 3.28; C2 -0.37 2.14 3.09; H3 -0.11 2.72 2.20; C4 -1.62 1.42 3.19; H5 -2.34 1.41 2.37; C6 -1.75 0.65 4.38; H7 -2.59 -0.06 4.42; C8 -1.35 1.24 5.73; H9 -1.27 0.43 6.47; H10 -2.15 1.91 6.09; C11 -0.01 1.99 5.62; H12 0.75 1.54 6.28; H13 -0.12 3.04 5.95; C14 0.51 1.97 4.19; H15 1.53 2.33 4.06; C16 1.34 -1.20 4.57; H17 1.71 -0.87 5.54; C18 0.08 -1.86 4.46; H19 -0.55 -1.94 5.34; C20 -0.37 -2.27 3.17; H21 -1.38 -2.68 3.09; C22 0.68 -2.58 2.14; H23 1.32 -3.44 2.46; C24 1.55 -1.30 2.09; H25 0.45 -0.35 1.65; C26 2.02 -0.82 3.36; H27 2.86 -0.12 3.43; Al(s) 0.19 -3.05 0.22; Al(s) 2.27 -0.99 0.20"}}, "notes": ["Ru(C6H6)(chd)* is taken as it lands from the gas, with no full bond from its Ru to the slab. A form with one may be much lower, and may be the one in which it lands on another face.", "Whatever has over nine atoms other than H is in a wider cell than the rest. Each energy is taken against its own cell's clean slab.", "In RPBE the reactant lies above the free molecule at this structure, so that method's rates here mean little."], "run_times": ["a search for a fragment's poses with the learned potential PET-MAD (153 atoms): 1,210 s on 16 vCPUs (AMD EPYC).", "a search for a step's saddles with the learned potential PET-MAD (153 atoms): 2,728 s on 16 vCPUs (AMD EPYC).", "rev-vdW-DF2 search for a saddle and its ends in our DFT code, with the learned potential PET-MAD choosing the steps, 2 runs (153 atoms): 1,289 to 2,027 s each on 16 vCPUs (AMD EPYC).", "rev-vdW-DF2 relaxation of a slab in our DFT code (126 atoms): 84 s on 16 vCPUs (AMD EPYC).", "rev-vdW-DF2 single point on a slab in our DFT code, with a search for lower electronic states, 3 runs (126 to 153 atoms): 52 to 442 s each on 16 vCPUs (AMD EPYC).", "r²SCAN+rVV10 single point on a slab in our DFT code, with a search for lower electronic states, 2 runs (126 to 153 atoms): 256 to 325 s each on 16 vCPUs (AMD EPYC).", "optB88-vdW single point on a slab in our DFT code, with a search for lower electronic states, 2 runs (126 to 153 atoms): 80 to 91 s each on 16 vCPUs (AMD EPYC).", "RPBE single point on a slab in our DFT code, with a search for lower electronic states, 2 runs (126 to 153 atoms): 63 to 87 s each on 16 vCPUs (AMD EPYC).", "searches for saddles and their ends with a learned potential, and not DFT (153 atoms): 18 s on one shared H100.", "rev-vdW-DF2 force constants of an adsorbate by finite differences in our DFT code, 5 runs (153 atoms): 1,049 to 1,999 s each on 16 vCPUs (AMD EPYC)."]}